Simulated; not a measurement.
{"formula": "Th2AsI2", "space_group": "P-3m1", "property": "orbital make-up of the electronic states", "method": {"name": "r²SCAN+rVV10, with Löwdin's projections of the states", "program": "our DFT code", "known_error": "In our tests on 61 crystals, our DFT code and VASP agreed within 0.05 eV on a centre and 1 point on a share nine times in ten, but another choice of orbitals often changes a share by 10 to 60% of itself, and typically moves a centre by 0.1 eV, or by 0.3 for an early metal's d and 0.7 for a metal's p."}, "notes": ["Our DFT code projects the states on free atoms' orbitals, made orthogonal by Löwdin's method, and our own script averages over energy, so counts and shares are approximate.", "A shell's centre is the mean energy of the middle 80% of its filled states, over all its element's atoms, and its marks are the means around their 10% and 90% points. Its count includes its share of the bonds, so a formally empty shell has one too.", "Energies are from the Fermi level, and states are counted down to −12 eV, or −17 for Th 6d, As 4s, As 4p and I 5p. A shell may have gaps between its marks, so its centre is a mean and needn't be a level. Weight in a distant band can pull a mark far out, and the centre too.", "Densities of states are of both spins, and are converged to about 5%, except beside narrow peaks and in dips. Those at the Fermi level are averaged over about 0.1 eV, so beside a steep edge they take in its tail.", "The rest of the states lies in shells that aren't named, such as most elements' outer s, or in no orbital, as between the atoms. Most metals' empty p shells aren't projected on, so their neighbours' counts and shares take in part of that weight.", "The d shell of Th is wide enough to take in part of the neighbours' states, so its weight in the filled states and at the Fermi level can be too high.", "The f shell of Th is empty in the free atom, so its count is mixed in from other states, and its weight in the filled states and at the Fermi level depends much on the projection.", "These states are calculated without spin–orbit coupling, which would split I 5p, Th 5f and Th 6d."], "structure": {"cell": {"a": 4.231, "c": 10.95}, "sites": [["Th", "2d", "1/3", "2/3", 0.1443], ["As", "1a", 0, 0, 0], ["I", "2d", "1/3", "2/3", 0.6564]], "relaxed_in": "r²SCAN+rVV10", "starting_structure": "a calculated one from the Open Quantum Materials Database"}, "values": {"filled_shells": {"Th 6d": {"electrons_per_atom": 2.8, "centre_eV": null, "lower_mark_eV": null, "upper_mark_eV": -0.4}, "Th 5f": {"electrons_per_atom": 0.5, "centre_eV": -2.15, "lower_mark_eV": -5.1, "upper_mark_eV": -0.1}, "As 4s": {"electrons_per_atom": 1.3, "centre_eV": -11.31, "lower_mark_eV": -11.5, "upper_mark_eV": -10.9}, "As 4p": {"electrons_per_atom": 3.4, "centre_eV": -3.55, "lower_mark_eV": -5.0, "upper_mark_eV": -3.1}, "I 5p": {"electrons_per_atom": 5.1, "centre_eV": -4.6, "lower_mark_eV": -5.6, "upper_mark_eV": -3.5}}, "states_at_the_fermi_level_per_eV_per_atom": 0.44, "mean_states_per_eV_per_atom_in_ranges_from_the_fermi_level": {"−1.5 to 0 eV": 0.35, "−0.3 to 0 eV": 0.55, "0 to 0.3 eV": 0.45, "0 to 1.5 eV": 1.43}, "shares_at_the_fermi_level_percent": {"Th 6d": 57, "Th 5f": 33, "I 5p": 3, "As 4p": 1, "the rest": 6}, "states_at_the_fermi_level_per_eV_per_atom_of_its_element": {"Th 6d": 0.63, "Th 5f": 0.36, "As 4s": 0.001, "As 4p": 0.029, "I 5p": 0.035}}, "ground_state": {"method": "r²SCAN+rVV10", "program": "our DFT code", "energy_above_hull_meV_per_atom": 0, "magnetic_order": "none"}, "notes_on_the_results": {"notes": ["Part of Th 6d lies far down, among the s bands, which pull its lower mark down to −8.8 eV, and can pull its centre too, which comes out at −3.09 eV, so neither is given as a value.", "Within 1.5 eV of the Fermi level the density of states, per eV and atom and averaged over about 0.1 eV, is highest (4.65) at the upper end of that range. Within 1.5 eV of the Fermi level it is lowest (0.16) at −0.60 eV."]}, "run_times": {"this_property": ["Our DFT code, r²SCAN+rVV10 single point with density of states (5 atoms, 400 k-points, 1,944-point k-mesh for the density of states): 17 s on 16 vCPUs (Intel Xeon)."]}}